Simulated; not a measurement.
{"formula": "PrRhO3", "space_group": "Pnma", "property": "orbital make-up of the electronic states", "method": {"name": "r²SCAN, with Löwdin's projections of the states", "program": "our DFT code", "known_error": "In our tests on 61 crystals, our DFT code and VASP agreed within 0.05 eV on a centre and 1 point on a share nine times in ten, but another choice of orbitals often changes a share by 10 to 60% of itself, and typically moves a centre by 0.1 eV, or by 0.3 for an early metal's d and 0.7 for a metal's p."}, "notes": ["Our DFT code projects the states on free atoms' orbitals, made orthogonal by Löwdin's method, and our own script averages over energy, so counts and shares are approximate.", "A shell's centre is the mean energy of the middle 80% of its filled states, over all its element's atoms, and its marks are the means around their 10% and 90% points. Its count includes its share of the bonds, so a formally empty shell has one too.", "What a shell has below the lowest energy that is counted, as in the 2s bands of N, O and F, is left out, so its count can be short.", "Energies are from the valence-band top, and states are counted down to −12 eV. A shell may have gaps between its marks, so its centre is a mean and needn't be a level. Weight in a distant band can pull a mark far out, and the centre too.", "The shares of the highest filled and the lowest empty state are means over any states that are degenerate with them. Those within 0.3 eV can differ, since a flatter band nearby can outweigh that state.", "The rest of the states lies in shells that aren't named, such as most elements' outer s, or in no orbital, as between the atoms. Most metals' empty p shells aren't projected on, so their neighbours' counts and shares take in part of that weight.", "The d shell of Pr is wide enough to take in part of the neighbours' states, so its weight in the filled states can be too high.", "The remaining notes are on the crystal's structure and ground state.", "Pr is calculated as trivalent, with its 4f electrons held in the core, so their moment and levels are left out. Its PAW file is pslibrary's, regenerated with an added f projector that was set by agreement with VASP.", "Pr's filled 4f level can really lie above the anions' bands, and narrow the gap greatly."], "caution": "The crystal's structure or ground state is in some doubt; see the notes after the results.", "values": {"filled_shells": {"Pr 5d": {"electrons_per_atom": 1.2, "centre_eV": -4.4, "lower_mark_eV": -6.2, "upper_mark_eV": -1.6}, "Rh 4d": {"electrons_per_atom": 7.3, "centre_eV": -2.76, "lower_mark_eV": -6.1, "upper_mark_eV": -0.5}, "O 2p": {"electrons_per_atom": 4.9, "centre_eV": -4.01, "lower_mark_eV": -6.2, "upper_mark_eV": -1.4}}, "shares_within_0.3_eV_of_the_valence_band_top_percent": {"Rh 4d": 61, "O 2p": 33, "Pr 5d": 3, "the rest": 2}, "shares_within_0.3_eV_of_the_conduction_band_bottom_percent": {"Rh 4d": 66, "O 2p": 23, "Pr 5d": 3, "the rest": 9}, "shares_of_the_highest_filled_state_percent": {"Rh 4d": 61, "O 2p": 34, "Pr 5d": 1, "the rest": 3}, "shares_of_the_lowest_empty_state_percent": {"Rh 4d": 68, "O 2p": 22, "Pr 5d": 4, "the rest": 7}}, "structure": {"cell": {"a": 5.819, "b": 7.847, "c": 5.418}, "sites": [["Pr", "4c", 0.072, 0.25, 0.4781], ["Rh", "4a", 0, 0, 0], ["O", "4c", 0.4709, 0.25, 0.6026], ["O", "8d", 0.1984, 0.5506, 0.6895]], "relaxed_in": "r²SCAN", "starting_structure": "a measured one from the Crystallography Open Database"}, "ground_state": {"method": "r²SCAN", "program": "our DFT code", "energy_above_hull_meV_per_atom": 0, "magnetic_order_without_4f_moments": "none"}, "notes_on_the_results": {"notes": ["The remaining notes are on the crystal's structure and ground state.", "In our tests on compounds of Rh, Ir, Pd, Pt or Au with oxygen or a halogen, so narrow a gap in r²SCAN was typically 45 to 65% narrower than HSE06's, which may itself be too wide."]}, "run_times": {"this_property": ["Our DFT code, r²SCAN single point with density of states (20 atoms, 120 k-points, 700-point k-mesh for the density of states): 31 s on 16 vCPUs (AMD EPYC)."]}}